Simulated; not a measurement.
{"material": "amorphous Ge₂₉Se₇₁", "family": "infrared chalcogenide glasses", "design": {"base": "Se", "second": "Ge", "second_percent": 29, "third": null, "third_percent": 0, "fourth": null, "fourth_percent": 0}, "nominal_atomic_percent": {"Ge": 29.0, "Se": 71.0}, "method": "One cell of this glass, which learned potentials quenched from the melt and DFT then relaxed. One cell's values scatter about the glass's. The melts were cooled under a load, which was chosen to bring six trial glasses near their measured densities. So fast a quench leaves more disorder than a real glass has, and the composition may really crystallise or unmix. VASP then calculated the cells in r²SCAN+rVV10 at one k-point, without spin. A cell counts as relaxed if no force is over 0.15 eV/Å. A learned potential proposes how the ions follow a strain or a field, and directions in which it slides are pinned. That can leave one cell's modulus a fifth too high. The moduli are Voigt's averages, an upper bound. Neighbours are counted within 0.4 Å of the sum of their covalent radii but not across four-membered rings, and their means are over the atoms. The mean bond length averages each kind of bond's median. The formation energy is from the elements' crystals and molecules, whose runs had their own cutoff and k-meshes, with no correction. The electrons' responses are plain r²SCAN's. The spectrum is of independent electrons on a finer mesh, with the empty bands raised by HSE06's shift. Tauc's line is fitted where α is 100,000 to 400,000 per cm. The index is at 1550 nm, from that spectrum alone. The index leaves out the defects' absorption, below the Tauc gap or under 0.25 eV in r²SCAN. A nearly gapless cell's index can be a fifth from the others'.", "check_against_measurements": {"summary": "Against measurements on chalcogenide films and glasses, this method's mean error, and its root-mean-square error in a change, were: density 3% low and 4% (32 cases, and 1 with no value); Young's modulus 14% low and 20% (32 cases); index 7% high and 11% (18 cases); dielectric constant κ 4% high and 24% (8 cases, and 2 with no value); Tauc gap 22% low and 29% (27 cases). Over amorphous materials of all sorts, they were 1% high and 2% for 50 bond lengths, and 1% high and 13% for 53 coordination numbers. Between like materials the Tauc gap did no better than predicting no change. There were too few cases to judge dielectric constant κ. No formation energy or thermal conductivity was compared.", "properties": {"density": {"bar": "met", "least_change_taken_as_resolved": "10%"}, "Young's modulus": {"bar": "missed, with an error in a change of 20%, against a bar of 13% and 44% for predicting no change", "least_change_taken_as_resolved": "22%"}, "refractive index": {"bar": "missed, with an error in a change of 11%, against a bar of 3.5% and 22% for predicting no change", "least_change_taken_as_resolved": "13%"}, "mean bond length": {"bar": "missed, with an error in a change of 2.7% among films, against a bar of 2% and 22% for predicting no change", "least_change_taken_as_resolved": "4%"}, "mean coordination number": {"bar": "missed, with an error in a change of 13% (15% among films), against a bar of 10% and 69% for predicting no change", "least_change_taken_as_resolved": "17%"}}, "failed": {"Tauc gap, between like materials": "an error in a change of 29%, against a bar of 9% and 24% for predicting no change"}}, "atoms_in_the_cell": {"Ge": 29, "Se": 71}, "density_g_per_cm3": 4.124, "youngs_modulus_gpa": 12.407, "mean_coordination": 2.58, "mean_bond_length_angstrom": 2.38, "formation_energy_ev_per_atom": -0.174, "bulk_modulus_gpa": 9.676, "shear_modulus_gpa": 4.823, "failures": [], "structure_from_the_learned_potential": {"cubic_cell_side_angstrom": 14.739, "positions_angstrom": {"Ge": [[8.647, 5.476, 9.707], [2.245, 8.569, 14.432], [12.9, 2.326, 14.115], [9.325, 8.926, 8.865], [11.377, 6.636, 7.255], [4.373, 6.829, 6.816], [6.96, 1.131, 6.062], [10.039, 4.536, 13.028], [13.606, 4.089, 5.468], [1.053, 3.089, 1.894], [10.7, 7.401, 0.559], [1.387, 12.074, 13.758], [11.667, 12.838, 3.488], [3.882, 12.163, 8.391], [6.773, 11.902, 1.777], [3.378, 10.975, 1.896], [0.81, 5.897, 8.401], [13.072, 12.078, 6.111], [0.935, 11.468, 8.086], [5.808, 13.147, 11.509], [4.414, 2.932, 0.806], [9.597, 0.688, 4.801], [6.061, 9.35, 7.117], [11.911, 6.163, 3.48], [9.614, 10.985, 1.249], [5.879, 3.698, 8.023], [5.754, 1.373, 13.374], [13.808, 13.835, 13.114], [1.201, 6.708, 11.802]], "Se": [[4.208, 3.166, 13.183], [1.352, 14.111, 12.53], [10.864, 11.624, 5.372], [11.352, 3.569, 4.898], [5.818, 5.091, 6.097], [3.979, 2.239, 7.958], [11.168, 1.595, 6.307], [0.181, 7.623, 13.721], [0.279, 7.693, 9.837], [2.673, 10.238, 9.089], [6.482, 1.781, 0.884], [0.772, 4.363, 11.731], [13.856, 13.302, 4.235], [8.26, 10.661, 3.178], [4.458, 4.844, 2.172], [10.242, 4.006, 10.718], [0.372, 2.285, 5.502], [2.204, 13.189, 7.047], [12.198, 14.696, 11.605], [13.097, 13.578, 7.98], [7.079, 1.596, 11.428], [8.331, 12.708, 0.196], [1.921, 12.716, 1.232], [11.438, 6.411, 13.247], [14.301, 5.809, 4.077], [6.002, 11.69, 7.458], [4.926, 13.891, 13.579], [7.97, 14.158, 11.367], [9.226, 5.935, 1.763], [4.807, 8.572, 5.249], [14.357, 4.044, 0.179], [10.588, 2.722, 14.487], [13.826, 11.496, 13.442], [7.93, 2.279, 4.214], [9.583, 9.273, 14.366], [9.362, 11.22, 9.493], [7.689, 2.211, 8.008], [2.107, 5.093, 2.685], [3.547, 7.124, 11.712], [6.323, 4.789, 10.066], [4.212, 13.91, 9.942], [14.038, 12.203, 9.628], [12.507, 7.955, 1.916], [2.705, 1.465, 1.505], [5.28, 10.525, 0.564], [6.164, 10.802, 11.515], [9.473, 5.198, 7.455], [14.448, 10.198, 6.502], [2.009, 6.392, 6.436], [14.362, 1.796, 3.327], [5.191, 7.885, 8.779], [13.264, 2.053, 11.742], [4.221, 11.748, 3.987], [8.508, 10.975, 11.639], [8.245, 13.878, 5.991], [2.74, 10.351, 12.886], [11.886, 11.489, 1.585], [4.569, 1.23, 5.905], [11.622, 8.309, 8.876], [2.091, 8.968, 2.011], [7.422, 6.328, 0.314], [8.395, 7.653, 10.647], [7.683, 4.759, 13.297], [10.413, 14.69, 2.741], [11.492, 7.819, 5.26], [1.781, 4.097, 9.611], [3.874, 6.875, 14.02], [8.343, 8.825, 6.684], [13.307, 5.004, 7.765], [5.42, 13.486, 2.933], [13.313, 0.245, 0.434]]}}, "structure_relaxed_by_dft": {"cubic_cell_side_angstrom": 14.591, "positions_angstrom": {"Ge": [[8.471, 5.426, 9.565], [2.221, 8.539, 14.335], [12.778, 2.389, 13.933], [9.207, 8.83, 8.727], [11.249, 6.493, 7.219], [4.287, 6.723, 6.698], [6.831, 1.002, 5.963], [9.923, 4.533, 12.847], [13.503, 4.013, 5.418], [1.07, 3.075, 1.867], [10.622, 7.339, 0.559], [1.375, 12.011, 13.586], [11.654, 12.716, 3.456], [3.836, 12.003, 8.35], [6.697, 11.86, 1.812], [3.287, 10.936, 1.956], [0.765, 5.853, 8.34], [12.972, 11.847, 6.093], [0.897, 11.232, 8.123], [5.796, 12.958, 11.445], [4.438, 2.986, 0.781], [9.533, 0.655, 4.783], [6.014, 9.236, 6.981], [11.749, 6.093, 3.431], [9.54, 10.931, 1.237], [5.724, 3.585, 7.895], [5.756, 1.359, 13.248], [13.634, 13.747, 12.903], [1.187, 6.711, 11.707]], "Se": [[4.224, 3.172, 12.999], [1.334, 14.049, 12.35], [10.762, 11.471, 5.281], [11.246, 3.492, 4.858], [5.65, 4.935, 5.933], [3.808, 2.133, 7.808], [11.077, 1.581, 6.335], [0.14, 7.623, 13.616], [0.195, 7.653, 9.751], [2.706, 10.028, 9.048], [6.5, 1.819, 0.89], [0.851, 4.352, 11.683], [13.856, 13.059, 4.254], [8.211, 10.621, 3.196], [4.443, 4.903, 2.131], [10.118, 4.001, 10.537], [0.44, 2.219, 5.409], [2.084, 13.026, 7.094], [12.044, 0.071, 11.403], [13.023, 13.39, 7.92], [7.017, 1.533, 11.262], [8.226, 12.621, 0.173], [1.851, 12.668, 1.216], [11.358, 6.382, 13.074], [14.14, 5.727, 3.985], [5.948, 11.567, 7.383], [4.912, 13.744, 13.516], [7.949, 13.955, 11.227], [9.168, 5.843, 1.76], [4.727, 8.462, 5.12], [14.241, 4.091, 0.177], [10.451, 2.721, 14.297], [13.67, 11.399, 13.223], [7.838, 2.218, 4.171], [9.483, 9.2, 14.215], [9.232, 11.129, 9.325], [7.521, 2.078, 7.922], [2.101, 5.044, 2.762], [3.528, 7.15, 11.594], [6.175, 4.67, 9.955], [4.206, 13.752, 9.885], [13.801, 11.97, 9.62], [12.411, 7.921, 1.932], [2.745, 1.489, 1.446], [5.205, 10.398, 0.684], [6.132, 10.604, 11.461], [9.285, 5.14, 7.315], [14.291, 9.932, 6.526], [1.898, 6.41, 6.356], [14.249, 1.706, 3.261], [5.239, 7.704, 8.641], [13.186, 2.132, 11.563], [4.112, 11.778, 4.033], [8.477, 10.811, 11.508], [8.201, 13.635, 5.911], [2.722, 10.284, 12.725], [11.824, 11.429, 1.503], [4.443, 1.13, 5.77], [11.479, 8.156, 8.859], [1.968, 8.949, 2.059], [7.311, 6.238, 0.374], [8.217, 7.607, 10.524], [7.572, 4.759, 13.104], [10.462, 0.029, 2.733], [11.472, 7.721, 5.271], [1.861, 4.13, 9.542], [3.83, 6.821, 13.908], [8.3, 8.749, 6.512], [13.157, 4.839, 7.746], [5.323, 13.474, 2.922], [13.176, 0.299, 0.39]]}}, "run_times": ["melt and quench on a learned NEP in LAMMPS, and an anneal on PET-MAD-S 1.6, 6 runs (100 atoms): 1,033 to 1,195 s each on 4 vCPUs (AMD EPYC).", "r²SCAN+rVV10 relaxation in VASP, 6 runs (100 atoms): 370 to 1,486 s each on 16 vCPUs (AMD EPYC, Intel Xeon).", "r²SCAN response to a field in VASP, 4 runs (100 atoms): 935 to 3,420 s each on 16 vCPUs (AMD EPYC, Intel Xeon).", "r²SCAN+rVV10 force constants in VASP, 4 runs (100 atoms): 425 to 513 s each on 16 vCPUs (AMD EPYC, Intel Xeon).", "r²SCAN+rVV10 elastic constants in VASP, 6 runs (100 atoms): 825 to 1,074 s each on 16 vCPUs (AMD EPYC, Intel Xeon).", "HSE06 levels in VASP, 4 runs (100 atoms): 151 to 190 s each on 16 vCPUs (Intel Xeon).", "r²SCAN optical spectrum in VASP, 4 runs (100 atoms): 423 to 475 s each on 16 vCPUs (Intel Xeon)."]}